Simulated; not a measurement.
{"formula": "KScSe4", "space_group": "P4/nbm", "property": "Bader charges", "method": {"name": "r²SCAN+rVV10, with Bader's analysis of the density", "program": "our DFT code", "known_error": "In our tests on over 100 crystals, our DFT code's and VASP's mean charges of an element differed by 0.01 e in the median, and by about 0.3 e at most, in perchlorates, where our DFT code's match a calculation with all the electrons."}, "notes": ["A Bader charge is not an oxidation state: in a salt it's usually smaller, and in an alloy it also counts how the atoms share the space.", "Our own script averages the atoms' charges, and gives any maximum of the density on a bond between two like atoms of a non-metal or metalloid to those atoms."], "caution": "The crystal's structure or ground state is in some doubt; see the notes after the results.", "values": {"mean_charges_e": {"K": 0.81, "Sc": 1.77, "Se": -0.64}, "mean_basin_volumes_Å3": {"K": 21.2, "Sc": 10.9, "Se": 29.0}}, "structure": {"origin_choice": 2, "cell": {"a": 6.066, "c": 8.042}, "sites": [["K", "2a", 0.25, 0.25, 0], ["Sc", "2b", 0.25, 0.25, 0.5], ["Se", "8m", 0.11, 0.89, 0.2995]], "relaxed_in": "r²SCAN+rVV10", "starting_structure": "a calculated one, made by putting other elements into a structure from the Materials Project or the Crystallography Open Database and relaxing it with the learned potential PET-OMat"}, "ground_state": {"method": "r²SCAN+rVV10", "program": "our DFT code", "energy_above_hull_meV_per_atom": 28, "magnetic_order": "none"}, "notes_on_the_results": {"notes": ["The remaining notes are on the crystal's structure and ground state.", "In r²SCAN+rVV10, a gap as narrow as this crystal's is often half the real one, or less."]}, "run_times": {"this_property": ["Our DFT code, r²SCAN+rVV10 single point with Bader charges (12 atoms, 150 k-points): 35 s on 4 vCPUs (Intel Xeon)."]}}